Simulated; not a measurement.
{"formula": "NaTlCuCl6", "space_group": "C2", "property": "magnetic ground state among collinear orders", "method": {"name": "r²SCAN+rVV10", "program": "dft", "known_error": "On insulators without a U in our tests, it told rightly whether a magnet has a net moment or is an antiferromagnet in 124 of 135, missed measured ordered moments by 0.4 μB on average, and gave an order to 9 of 22 that really have none. Its competing phases and elements may have used any of our builds. Put on one zero, their energies agreed within 0.13 meV per atom in nine of ten, but about one magnetic run in fifty ended in another state."}, "notes": ["The moments are spins alone, and a site's is that within a sphere whose radius is about 0.4 of its atom's shortest bond.", "A label such as Cl1 counts that element's sites, in the structure's order.", "The values with spin–orbit coupling rest on a further run, with no atom moved and the spins started along c. All the others leave it out.", "r²SCAN binds monovalent Cu in halides too weakly against divalent Cu and the metal, by 0.3 to 0.5 eV for each Cu atom in our tests against measurement. So it makes the real CuCl, CuBr and CuI unstable, and halides with less Cu too stable.", "Without a U, the gap in r²SCAN+rVV10 of a compound with moments on an open d shell can be several times too narrow."], "caution": "Some of these results are doubtful; see the notes after them.", "values": {"magnetic_order": "antiferromagnetic", "kind_of_order_is_decided_in_this_method": true, "net_moment_μB_per_formula_unit": 0.0, "site_moments_μB": {"Cu": [0.6, -0.6], "Cl1": [0.08, -0.08], "Cl2": [0.08, -0.08]}, "with_spin_orbit": {"sizes_of_spin_moments_μB": {"Cu": 0.59}}, "without_it_on_the_same_k_points": {"sizes_of_spin_moments_μB": {"Cu": 0.6}}, "list_of_orders_from_another_structure_or_filling": [{"order": "spins opposed in all of the Cu–Cu pairs at 6.00 Å and 2/3 at 6.42 Å", "energy_meV_per_magnetic_atom": -18.7}, {"order": "the ground state's order (spins opposed in none of the Cu–Cu pairs at 6.00 Å and 2/3 at 6.42 Å)", "energy_meV_per_magnetic_atom": -2.3}, {"order": "parallel spins", "energy_meV_per_magnetic_atom": 0}, {"order": "spins opposed in all of the Cu–Cu pairs at 6.00 Å and none at 6.42 Å", "energy_meV_per_magnetic_atom": 21}]}, "structure": {"cell": {"a": 6.732, "b": 10.672, "c": 6.075, "beta": 94.03}, "sites": [["Na", "2a", 0, 0, 0], ["Tl", "2b", 0, 0.6706, 0.5], ["Cu", "2b", 0, 0.3239, 0.5], ["Cl", "4c", 0.1361, 0.4783, 0.7335], ["Cl", "4c", 0.1642, 0.1736, 0.7162], ["Cl", "4c", 0.1832, 0.8194, 0.7604]], "relaxed_in": "r²SCAN+rVV10", "starting_structure": "a calculated one from the Alexandria database"}, "ground_state": {"method": "r²SCAN+rVV10", "program": "dft", "energy_above_hull_meV_per_atom": 17}, "notes_on_the_results": {"notes": ["By their coarse meshes of k-points, the list's energies can be several meV off.", "The runs in the list of orders had another structure, spin state or filling of the orbitals than the ground state, so their energies don't measure the coupling of its spins.", "The crystal's relaxation began in space group P312 with 9 atoms in the primitive cell, and didn't keep that symmetry.", "Spins are parallel out to 6.08 Å, and opposed in all of the Cu–Cu pairs at 6.31 Å and in none at 6.73 Å. The spins form alternating (010) layers, 5.3 Å apart.", "This is the lowest state found from seven collinear starts. The list's distances and energies, per Cu, are from rougher runs with fewer k-points, on the structure to which parallel spins first relaxed. With the two compared states relaxed and with the full k-points, this state lies 1.0 meV per Cu below parallel spins. The order that is lowest in the list was relaxed too, and ended clearly higher. The list leaves out the state without moments, which lies at +218. In the list, the states at −2.3, 0 and +21 are metals.", "Parallel spins gain 230 meV per Cu on leaving the crystal's symmetry, under which the electrons share a degenerate level's orbitals equally. That comes from filling some of those orbitals rather than others, together with the distortion, and mostly from the filling if the atoms hardly move. The comparison of the orders allows for it."]}}